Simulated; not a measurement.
{"material": "amorphous SiO₂/largely crystalline HfO₂ with an oxide layer of 75% La and 25% Sn", "family": "dipole layers between amorphous silica and largely crystalline hafnia", "design": {"dopant": "Sn", "codopant": "La", "share": 75}, "added_cations_1e14_per_cm2": {"La": 5.44, "Sn": 1.81}, "method": "Learned potentials made this structure. NEP89 quenched the two films, and PET-MAD relaxed them, and then, with every mass set to 25 u, melted the middle of the stack at 5000 K, held it at 3200 K for 4.5 ps, cooled it to 1400 K in 9 ps and then to 100 K, and relaxed it. r²SCAN at 500 eV (PAW, Γ point, dipole correction) then relaxed it for up to 12 steps, towards 0.12 eV/Å. Atoms tagged 0 stayed where the potentials put them, and those tagged 2 moved as one body. The undoped stacks' and crystalline oxides' values were calculated beforehand in the DFT code, with the same PAW files. A threshold shift is the vacuum step of a blank, which is the same stack with a layer of HfO₂, less this stack's.", "check_against_measurements": "This method missed its check: for six elements, differences between mean shifts were 0.32 V off, where 0.25 was allowed and predicting no change gives 0.44. That supports a large change's direction, and not its size. The other quantities are unchecked. No measured shift was compared for Sn.", "limits": "There is no silicon channel, gate metal or fixed charge, and the layer was put at the interface by hand. The potentials have no explicit long-range electrostatics. PET-MAD's energies favour large dipoles more than r²SCAN's do, so it probably exaggerates differences between layers. The slab's free faces can set its gap. The melt's height is fixed by an assumed volume for each oxide, which the added thickness mostly repeats.", "note": "This is one small glass. Its step scatters from glass to glass by 0.6 to 1.2 V, depending on the layer, so only the mean of many is a prediction. A state's shares are as the DFT code divides it among the atoms, and another division would give other shares.", "zero_of_the_shifts": "The blank only adds HfO₂ to HfO₂, which should shift nothing, yet its vacuum step lies 0.26 ± 0.05 V from that of the stack with no layer, for an unknown cause. So the zero of these shifts is unsure by about that much, and those from the blank were mostly more negative than the measured ones.", "threshold_shift_of_all_cells_V": {"mean": -0.511, "standard_error": 0.065, "cells": 123, "mean_from_the_stack_with_no_layer": -0.237}, "r2SCAN": {"vacuum_step_hafnia_less_silica_eV": -1.421, "slab_gap_eV": 2.844, "highest_filled_state_shares": {"O": 0.95, "Si": 0.0, "Hf": 0.03, "La": 0.01, "Sn": 0.01}, "lowest_empty_state_shares": {"O": 0.51, "Si": 0.0, "Hf": 0.14, "La": 0.01, "Sn": 0.34}, "threshold_shift_V": 0.25, "largest_force_left_eV_per_angstrom": 0.071, "dopants": {"La": {"effective_coordination_number": 5.08, "oxygen_bond_angstrom": 2.432, "share_of_its_oxygens_on_Si": 0.28, "share_of_its_oxygens_on_Hf": 0.76}, "Sn": {"effective_coordination_number": 5.07, "oxygen_bond_angstrom": 2.045, "share_of_its_oxygens_on_Si": 0.0, "share_of_its_oxygens_on_Hf": 1.0}}, "Si_O_Si_bridges": 43, "oxygens_on_one_Si": 10, "O_O_bonds": 0}, "structure_from_the_learned_potentials": {"cell_angstrom": [10.5, 10.5, 29.0], "elements": "O O O O O Si Si O O O O O O O Si O O Si O O O Si Si Si Si O O Si O O O Si O Si O O O O O O O Si O O O Si O Si O O Si Si O O Si O Si O O Si Si O O O Si O Si O O Si O Si Hf Hf Hf Hf Hf O O O O Hf O O Hf O Hf Hf Hf O O O O Hf O Hf O O O O O O O O O O O O O O O Hf Hf O Hf O Hf O O O Hf O Hf O O O O Hf O Hf O Hf Hf Hf O O O O O O O O O Hf La La O La La O O Sn O O O O O O O Sn La O O La O", "tags": "111011110011111000011110100010110000011011011000010000010010110001100001212121212122212122111222111222212211211212212212111122111111212212212211111111111111111111111", "positions_angstrom": [[3.005, 8.322, 13.073], [2.457, 7.842, 10.348], [2.139, 4.759, 9.821], [6.349, 4.383, 5.517], [6.926, 9.216, 8.667], [3.211, 7.456, 11.747], [1.98, 4.673, 11.437], [4.776, 7.21, 11.412], [3.03, 7.819, 5.869], [0.044, 4.913, 8.247], [0.113, 0.433, 9.476], [8.17, 2.946, 11.912], [1.654, 0.607, 14.378], [7.22, 6.413, 11.954], [1.288, 0.568, 10.557], [4.617, 9.996, 6.037], [5.6, 1.878, 5.523], [1.66, 4.864, 8.304], [2.139, 3.711, 7.271], [2.313, 6.122, 12.147], [6.914, 8.845, 11.202], [7.561, 6.317, 13.548], [2.495, 8.94, 9.171], [7.954, 4.515, 5.781], [6.323, 7.305, 10.979], [3.749, 8.804, 8.218], [10.024, 2.492, 7.203], [2.183, 3.877, 5.65], [6.605, 2.839, 9.682], [4.959, 3.397, 7.596], [0.805, 10.321, 11.908], [7.954, 2.358, 10.43], [3.728, 3.622, 5.22], [8.817, 10.15, 5.917], [9.662, 0.844, 5.185], [1.021, 2.878, 5.055], [1.15, 9.013, 8.216], [7.555, 7.816, 14.302], [6.487, 6.817, 9.416], [2.187, 6.271, 7.708], [0.515, 4.263, 11.926], [3.404, 2.282, 11.257], [5.723, 0.973, 7.996], [9.197, 8.862, 9.792], [2.6, 10.338, 9.951], [6.803, 7.678, 8.068], [1.872, 5.429, 5.242], [10.202, 9.527, 8.7], [5.679, 7.827, 6.899], [4.012, 1.292, 12.327], [5.149, 3.364, 5.969], [10.038, 2.383, 5.575], [9.385, 9.998, 7.418], [8.171, 4.303, 7.396], [5.798, 0.552, 6.414], [4.131, 2.265, 9.811], [9.48, 3.697, 8.145], [8.848, 3.365, 5.035], [7.882, 0.682, 10.436], [4.233, 8.568, 6.704], [7.732, 9.619, 10.01], [9.159, 3.007, 9.554], [7.244, 10.468, 6.034], [8.555, 5.945, 5.264], [9.135, 7.288, 5.984], [3.253, 3.776, 11.913], [5.35, 2.358, 8.783], [8.223, 7.359, 7.343], [0.26, 7.228, 6.161], [1.817, 6.752, 6.197], [8.934, 8.699, 5.182], [0.411, 0.295, 13.405], [0.914, 1.29, 23.529], [4.9, 4.657, 19.744], [3.508, 3.04, 22.444], [1.938, 7.229, 17.25], [8.757, 6.54, 22.421], [3.676, 2.917, 20.312], [2.392, 4.789, 22.148], [8.448, 1.342, 18.4], [7.637, 4.791, 22.136], [6.38, 3.659, 15.217], [4.879, 3.044, 23.917], [7.321, 10.035, 23.954], [6.173, 1.289, 23.54], [8.82, 10.005, 20.269], [3.509, 6.542, 22.441], [9.616, 3.591, 13.184], [8.755, 10.04, 22.42], [2.066, 3.038, 23.965], [0.733, 4.326, 14.707], [1.176, 5.188, 17.264], [5.388, 9.789, 14.719], [6.174, 4.79, 23.537], [10.123, 3.04, 23.896], [0.918, 4.788, 23.531], [1.799, 2.036, 10.908], [9.234, 6.657, 20.301], [9.351, 4.104, 17.858], [4.918, 1.296, 21.959], [4.919, 8.29, 21.957], [7.322, 6.54, 23.952], [2.064, 6.541, 23.958], [6.147, 2.706, 19.805], [7.638, 8.29, 22.133], [10.166, 1.294, 21.939], [0.975, 2.58, 19.386], [6.628, 5.133, 19.107], [10.166, 8.294, 21.941], [3.645, 4.388, 18.092], [1.185, 7.293, 19.127], [6.175, 8.288, 23.536], [8.389, 7.765, 16.244], [7.322, 3.041, 23.954], [0.918, 8.291, 23.528], [4.06, 6.53, 20.251], [3.507, 10.043, 22.44], [4.878, 10.043, 23.912], [8.561, 3.552, 14.984], [2.063, 10.041, 23.961], [2.714, 2.652, 18.406], [2.828, 6.392, 15.547], [4.984, 1.118, 19.866], [6.001, 9.833, 19.356], [10.124, 6.541, 23.895], [4.878, 6.542, 23.917], [1.976, 2.459, 16.554], [10.158, 8.369, 19.816], [9.063, 5.686, 13.627], [9.692, 4.929, 16.076], [7.929, 5.902, 16.374], [2.445, 4.345, 15.794], [8.755, 3.041, 22.421], [9.972, 1.294, 19.812], [2.39, 1.293, 22.146], [10.166, 4.789, 21.943], [0.466, 10.314, 18.829], [2.393, 8.294, 22.148], [4.916, 4.795, 21.958], [3.595, 10.006, 20.351], [10.122, 10.046, 23.894], [7.637, 1.29, 22.143], [1.596, 8.845, 16.182], [7.724, 9.917, 18.206], [0.419, 0.256, 16.471], [5.013, 7.776, 15.486], [4.004, 1.205, 18.171], [0.179, 4.935, 19.618], [3.973, 1.178, 14.555], [6.297, 1.905, 14.333], [9.038, 8.398, 18.139], [7.642, 3.407, 18.654], [8.946, 3.095, 20.296], [8.493, 10.114, 16.23], [6.537, 3.13, 17.041], [6.65, 8.478, 17.072], [6.327, 5.519, 14.243], [4.238, 3.617, 15.174], [10.111, 9.519, 14.052], [4.487, 8.387, 19.63], [7.518, 0.027, 14.081], [9.89, 1.558, 13.481], [3.824, 7.903, 17.793], [0.996, 7.527, 14.005], [10.303, 6.966, 15.975]]}, "structure_after_r2SCAN": {"cell_angstrom": [10.5, 10.5, 29.0], "elements": "O O O O O Si Si O O O O O O O Si O O Si O O O Si Si Si Si O O Si O O O Si O Si O O O O O O O Si O O O Si O Si O O Si Si O O Si O Si O O Si Si O O O Si O Si O O Si O Si Hf Hf Hf Hf Hf O O O O Hf O O Hf O Hf Hf Hf O O O O Hf O Hf O O O O O O O O O O O O O O O Hf Hf O Hf O Hf O O O Hf O Hf O O O O Hf O Hf O Hf Hf Hf O O O O O O O O O Hf La La O La La O O Sn O O O O O O O Sn La O O La O", "tags": "111011110011111000011110100010110000011011011000010000010010110001100001212121212122212122111222111222212211211212212212111122111111212212212211111111111111111111111", "positions_angstrom": [[2.929, 8.133, 13.15], [2.491, 7.839, 10.36], [2.156, 4.677, 9.801], [6.349, 4.383, 5.517], [6.91, 9.193, 8.698], [3.212, 7.394, 11.755], [2.015, 4.549, 11.412], [4.8, 7.217, 11.458], [3.03, 7.819, 5.869], [0.044, 4.913, 8.247], [0.092, 0.436, 9.469], [8.164, 2.834, 11.889], [1.607, 0.203, 14.32], [7.191, 6.199, 11.873], [1.279, 0.489, 10.542], [4.617, 9.996, 6.037], [5.6, 1.878, 5.523], [1.66, 4.864, 8.304], [2.139, 3.711, 7.271], [2.369, 6.008, 12.075], [7.007, 8.727, 11.242], [7.513, 5.886, 13.443], [2.498, 8.926, 9.167], [7.954, 4.515, 5.781], [6.34, 7.211, 10.974], [3.749, 8.804, 8.218], [10.024, 2.492, 7.203], [2.183, 3.877, 5.65], [6.555, 2.79, 9.714], [4.959, 3.397, 7.596], [0.845, 10.066, 11.796], [7.927, 2.296, 10.403], [3.728, 3.622, 5.22], [8.817, 10.15, 5.917], [9.662, 0.844, 5.185], [1.021, 2.878, 5.055], [1.15, 9.013, 8.216], [7.472, 7.329, 14.29], [6.469, 6.788, 9.393], [2.187, 6.271, 7.708], [0.561, 4.175, 11.947], [3.398, 2.167, 11.229], [5.723, 0.973, 7.996], [9.213, 8.819, 9.776], [2.609, 10.346, 9.892], [6.803, 7.678, 8.068], [1.872, 5.429, 5.242], [10.202, 9.527, 8.7], [5.679, 7.827, 6.899], [4.024, 1.11, 12.218], [5.149, 3.364, 5.969], [10.038, 2.383, 5.575], [9.385, 9.998, 7.418], [8.171, 4.303, 7.396], [5.798, 0.552, 6.414], [4.058, 2.226, 9.754], [9.48, 3.697, 8.145], [8.848, 3.365, 5.035], [7.878, 0.623, 10.401], [4.233, 8.568, 6.704], [7.751, 9.559, 10.024], [9.119, 2.98, 9.53], [7.244, 10.468, 6.034], [8.555, 5.945, 5.264], [9.135, 7.288, 5.984], [3.283, 3.654, 11.895], [5.318, 2.342, 8.78], [8.223, 7.359, 7.343], [0.26, 7.228, 6.161], [1.817, 6.752, 6.197], [8.934, 8.699, 5.182], [0.393, -0.07, 13.303], [0.719, 0.559, 23.482], [4.736, 3.942, 19.697], [3.313, 2.309, 22.398], [1.781, 6.623, 17.199], [8.562, 5.809, 22.374], [3.49, 2.21, 20.26], [2.197, 4.058, 22.102], [8.292, 0.677, 18.338], [7.442, 4.06, 22.09], [6.383, 3.148, 15.078], [4.684, 2.313, 23.871], [7.126, 9.303, 23.908], [5.978, 0.557, 23.494], [8.633, 9.313, 20.237], [3.314, 5.811, 22.395], [9.681, 3.261, 13.133], [8.56, 9.309, 22.373], [1.87, 2.306, 23.919], [0.691, 3.825, 14.684], [1.095, 4.577, 17.245], [5.359, 9.31, 14.632], [5.979, 4.059, 23.491], [9.928, 2.308, 23.849], [0.723, 4.056, 23.484], [1.766, 1.937, 10.988], [9.063, 5.918, 20.269], [9.226, 3.469, 17.83], [4.723, 0.565, 21.912], [4.724, 7.559, 21.911], [7.127, 5.809, 23.905], [1.869, 5.809, 23.911], [5.956, 1.962, 19.658], [7.443, 7.558, 22.087], [9.97, 0.562, 21.893], [0.8, 1.846, 19.278], [6.463, 4.425, 19.082], [9.971, 7.563, 21.894], [3.534, 3.692, 18.026], [0.992, 6.641, 19.069], [5.98, 7.556, 23.489], [8.27, 7.153, 16.224], [7.127, 2.31, 23.907], [0.722, 7.56, 23.482], [3.858, 5.805, 20.204], [3.312, 9.312, 22.394], [4.683, 9.312, 23.866], [8.565, 3.104, 14.878], [1.868, 9.309, 23.915], [2.557, 1.973, 18.332], [2.73, 5.827, 15.508], [4.771, 0.4, 19.814], [5.834, 9.138, 19.336], [9.929, 5.81, 23.849], [4.683, 5.81, 23.871], [1.9, 1.884, 16.464], [9.951, 7.656, 19.775], [9.037, 5.321, 13.539], [9.642, 4.36, 16.096], [7.844, 5.282, 16.311], [2.424, 3.772, 15.767], [8.56, 2.31, 22.374], [9.797, 0.593, 19.758], [2.195, 0.561, 22.099], [9.971, 4.057, 21.896], [0.212, 9.575, 18.739], [2.198, 7.562, 22.101], [4.721, 4.064, 21.911], [3.396, 9.274, 20.312], [9.927, 9.315, 23.848], [7.442, 0.558, 22.096], [1.562, 8.263, 16.083], [7.573, 9.254, 18.184], [0.372, -0.348, 16.381], [4.865, 7.31, 15.399], [3.77, 0.47, 18.131], [0.05, 4.25, 19.596], [3.956, 0.683, 14.402], [6.332, 1.396, 14.211], [8.747, 7.634, 18.186], [7.492, 2.724, 18.573], [8.761, 2.377, 20.246], [8.496, 9.414, 16.22], [6.51, 2.53, 16.884], [6.496, 7.912, 16.97], [6.307, 5.006, 14.07], [4.212, 3.096, 15.09], [10.104, 9.123, 13.914], [4.326, 7.671, 19.61], [7.508, -0.527, 14.034], [9.879, 1.194, 13.308], [3.669, 7.261, 17.772], [0.925, 7.03, 13.969], [10.234, 6.428, 16.009]]}, "run_times": ["melt and quench of 2 cells with the learned potential PET-MAD, 64 runs (165 atoms): 2,073 to 5,273 s each on 4 vCPUs (AMD EPYC, Intel Xeon).", "r²SCAN relaxation, 128 runs (165 atoms): 131 to 2,076 s each on 16 vCPUs (AMD EPYC, Intel Xeon).", "HSE06 single point, 4 runs (165 atoms): 405 to 463 s each on 16 vCPUs (AMD EPYC)."]}